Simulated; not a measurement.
{"formula": "CrFe2PtN", "space_group": "P4/mmm", "property": "electric field gradients and quadrupole couplings", "method": {"name": "r²SCAN", "program": "dft", "known_error": "In our tests on 74 crystals, none a known magnet or with a U, 83 quadrupole couplings lay typically 10% from the measured ones, but small ones can be far off, and in four salts with nearly degenerate d orbitals Fe's Mössbauer splittings were mostly 1.6 to 3 times too large."}, "notes": ["The gradients are for atoms at rest. Vzz is the tensor's principal value of largest size. A coupling is the size of eQVzz/h, for the isotope's tabulated quadrupole moment Q (Stone, IAEA, INDC(NDS)-0833, 2021).", "Spin–orbit coupling is left out, which can move the gradients at and beside Pt. In our tests it moved some heavy elements' by next to nothing, and Bi's in Bi₂Se₃ by over half.", "The gradients are those of the magnetic state, whose order, uneven filling of the orbitals or slight distortion can give a site a gradient or an asymmetry that the structure's symmetry forbids. Where it makes a site's atoms differ, the largest is given. An NQR line leaves out the hyperfine field of that order, which would split it.", "The remaining notes are on the crystal's structure and ground state.", "r²SCAN can give a metal moments that are too large, or that the real one lacks, and can choose the wrong order."], "caution": "Some of these results are doubtful; see the notes after them.", "structure": {"cell": {"a": 3.88, "c": 3.931}, "sites": [["Cr", "1a", 0, 0, 0], ["Fe", "2e", 0, 0.5, 0.5], ["Pt", "1c", 0.5, 0.5, 0], ["N", "1b", 0, 0, 0.5]], "relaxed_in": "r²SCAN", "starting_structure": "a calculated one from the Alexandria database"}, "values": {"sites": {"Cr": {"Vzz_1e21_V_per_m2": -6.11, "asymmetry": 0.0, "isotope": "53Cr", "quadrupole_coupling_size_MHz": 22.2, "highest_NQR_line_MHz": 11.1}, "Fe": {"Vzz_1e21_V_per_m2": -6.76, "asymmetry": 0.97}, "Pt": {"Vzz_1e21_V_per_m2": null}, "N": {"Vzz_1e21_V_per_m2": -2.06, "asymmetry": 0.0, "Vzz_axis": "along c (towards a neighbouring Cr)", "isotope": "14N", "quadrupole_coupling_size_MHz": 1.02, "highest_NQR_line_MHz": 0.764}}}, "ground_state": {"method": "r²SCAN", "program": "dft", "energy_above_hull_meV_per_atom": 180, "magnetic_order": "ferrimagnetic"}, "notes_on_the_results": {"notes": ["In 10²¹ V/m², Vzz comes out as −2.05 (asymmetry 0.00) at Pt. That isn't given as a value, since it's what is left of large parts that cancel, on which our codes have disagreed.", "By Löwdin's projections, N's p orbital along the axis of Vzz holds 1.51 electrons, and the two across it 1.46 each on average. These counts move charge from anions to cations, so they compare only between sites with like neighbours, and to about 0.03 electron. In our tests an imbalance of under 0.2 electron followed the gradient poorly.", "At Cr and Fe, a coarser mesh of k-points may change the gradient by up to a quarter, or by 0.04 × 10²¹ V/m² where it is small.", "Where the asymmetry is near 1, Vzz's sign and axis say little."]}, "run_times": {"this_property": ["r²SCAN single point with electric field gradients (5 atoms, 6,300 k-points, spin-polarised): 44 s on 16 vCPUs (AMD EPYC).", "r²SCAN single point with electric field gradients (5 atoms, 3,136 k-points, spin-polarised): 70 s on 4 vCPUs (AMD EPYC).", "r²SCAN single point (5 atoms, 1,458 k-points, spin-polarised): 40 s on 4 vCPUs (AMD EPYC).", "Together these used 19 vCPU-minutes."]}}